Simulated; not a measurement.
{"formula": "MgZrN2", "space_group": "I4_1/amd", "property": "band gap", "method": {"name": "HSE06, without phonons or spin–orbit coupling, but for the values that name the coupling", "program": "dft", "known_error": "In our tests on 150 semiconductors to which it gave 1 to 4 eV, HSE06 missed the measured gap by 0.3 eV on average, and was up to about 1 eV too narrow in ionic ones."}, "values": {"band_gap_eV": 1.6, "gap_type": "direct", "valence_top_at": "Γ", "conduction_bottom_at": "Γ", "least_direct_gap_eV": 1.6, "band_gap_with_spin_orbit_eV": 1.57}, "structure": {"origin_choice": 2, "cell": {"a": 4.457, "c": 9.209}, "sites": [["Mg", "4a", 0, 0.75, 0.125], ["Zr", "4b", 0, 0.25, 0.375], ["N", "8e", 0, 0.25, 0.1347]], "relaxed_in": "r²SCAN", "starting_structure": "a calculated one from the Materials Project"}, "ground_state": {"method": "r²SCAN", "program": "dft", "energy_above_hull_meV_per_atom": 0, "band_gap_eV": 1.01, "magnetic_order": "none"}, "notes_on_the_results": {"notes": ["The gap with spin–orbit coupling is HSE06's, less the 0.03 eV that the coupling takes from the gap in r²SCAN on this structure."]}, "run_times": {"this_property": ["HSE06 single point (8 atoms, 147 k-points): 9.2 min on 16 vCPUs (AMD EPYC).", "r²SCAN+SOC single point with band energies (8 atoms, 5×5×5 k-mesh, with a search for the band edges): 24 s on 16 vCPUs (AMD EPYC).", "Together these used 2.6 vCPU-hours.", "Of these, the runs added for a study of the band edges with spin–orbit coupling used 6.4 vCPU-minutes."]}}